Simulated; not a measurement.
{"formula": "Sr2Ni2Ir", "space_group": "Immm", "property": "orbital make-up of the electronic states", "method": {"name": "r²SCAN, with Löwdin's projections of the states", "program": "our DFT code", "known_error": "In our tests on 61 crystals, our DFT code and VASP agreed within 0.05 eV on a centre and 1 point on a share nine times in ten, but another choice of orbitals often changes a share by 10 to 60% of itself, and typically moves a centre by 0.1 eV, or by 0.3 for an early metal's d and 0.7 for a metal's p."}, "notes": ["Our DFT code projects the states on free atoms' orbitals, made orthogonal by Löwdin's method, and our own script averages over energy, so counts and shares are approximate.", "A shell's centre is the mean energy of the middle 80% of its filled states, over all its element's atoms, and its marks are the means around their 10% and 90% points. Its count includes its share of the bonds, so a formally empty shell has one too.", "Energies are from the Fermi level, and states are counted down to −12 eV. A shell may have gaps between its marks, so its centre is a mean and needn't be a level. Weight in a distant band can pull a mark far out, and the centre too.", "Densities of states are of both spins, and are converged to about 5%, except beside narrow peaks and in dips. Those at the Fermi level are averaged over about 0.1 eV, so beside a steep edge they take in its tail.", "The rest of the states lies in shells that aren't named, such as most elements' outer s, or in no orbital, as between the atoms. Most metals' empty p shells aren't projected on, so their neighbours' counts and shares take in part of that weight.", "The empty d shell of Sr is projected on for the shares, and not for the counts.", "The d shell of Sr is wide enough to take in part of the neighbours' states, so its weight at the Fermi level can be too high.", "These states are calculated without spin–orbit coupling, which would split Ir 5d."], "caution": "The crystal's structure or ground state is in some doubt; see the notes after the results.", "structure": {"cell": {"a": 4.304, "b": 5.171, "c": 9.381}, "sites": [["Sr", "4i", 0, 0, 0.3075], ["Ni", "4g", 0, 0.2313, 0], ["Ir", "2b", 0, 0.5, 0.5]], "relaxed_in": "r²SCAN", "starting_structure": "a calculated one from the Alexandria database"}, "values": {"filled_shells": {"Ni 3d": {"electrons_per_atom": 9.0, "centre_eV": -1.6, "lower_mark_eV": -3.1, "upper_mark_eV": -0.6}, "Ir 5d": {"electrons_per_atom": 8.5, "centre_eV": -2.46, "lower_mark_eV": -3.8, "upper_mark_eV": -0.7}}, "states_at_the_fermi_level_per_eV_per_atom": 0.57, "mean_states_per_eV_per_atom_in_ranges_from_the_fermi_level": {"−1.5 to 0 eV": 1.75, "−0.3 to 0 eV": 0.63, "0 to 0.3 eV": 0.51, "0 to 1.5 eV": 0.62}, "shares_at_the_fermi_level_percent": {"Ni 3d": 43, "Ir 5d": 30, "Sr 4d": 13, "the rest": 14}, "states_at_the_fermi_level_per_eV_per_atom_of_its_element": {"Sr 4d": 0.18, "Ni 3d": 0.62, "Ir 5d": 0.84}}, "ground_state": {"method": "r²SCAN", "program": "our DFT code", "energy_above_hull_meV_per_atom": 46, "magnetic_order": "ferromagnetic", "kind_of_order_is_decided_in_this_method": false}, "notes_on_the_results": {"notes": ["Within 1.5 eV of the Fermi level the density of states, per eV and atom and averaged over about 0.1 eV, is highest (3.56) at −1.35 eV. It stays above half of that from −1.63 to −1.02 eV, which reaches beyond those 1.5 eV. Within 1.5 eV of the Fermi level it is lowest (0.48) at +0.20 eV.", "The remaining notes are on the crystal's structure and ground state.", "The magnetic order is undecided, since the lowest states are too close to rank with confidence. DFT often gives a metal weak moments that the real one lacks, so this one's may not be real."]}, "run_times": {"this_property": ["Our DFT code, r²SCAN single point with density of states, 2 runs (5 atoms, 9×9×9 k-mesh, 17×17×17 k-mesh for the density of states, spin-polarised): 46 to 49 s each on 16 vCPUs (AMD EPYC).", "Of these, the runs added for the analysis of the shells (methods run: r²SCAN) used 12 vCPU-minutes.", "Of these, the runs added for the analysis of the Fermi level (methods run: r²SCAN) used 13 vCPU-minutes.", "A calculation may also rest on runs that weren't added for it."]}}